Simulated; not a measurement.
{"film": "amorphous In–Ga–Zn oxide (In:Ga:Zn = 2:1:1)", "defect": "an oxygen vacancy", "method": "Plane-wave PAW DFT in VASP 6.6.1, with the potentials In_d, Ga_d_GW, Zn, O and H, at 450 eV, in a periodic amorphous cell of about 72 metal atoms, made self-consistent at the one k-point (¼, ¼, ¼). Each run begins with a rough one in PBEsol, which in a charged cell gives a BRMIX warning, as it starts from neutral atoms. Every run is a single point at a structure that r²SCAN relaxed in our DFT code, in a cell that a learned potential had quenched. A defect's structure is a minimum from a search about one site. It needn't be the lowest there, nor its charge the stable one. The cell has one defect for about 100 O, and a uniform background cancels any charge. Its O are matched to the perfect film's by the least movement, which also names any vacant site, and a distance from the defect is from the nearest of that site and its H. r²SCAN and LAK are meta-GGAs, and HSE06 is a screened hybrid. A hyperfine coupling, as ESR or ENDOR sees it, is between the cell's one unpaired electron and a nucleus, with the atoms at rest, scalar relativity and no spin–orbit coupling. It has an isotropic (Fermi contact) part and a dipolar one, and its principal values include both. The core's polarisation is included for O, and left out for the metals. The nuclear g-factors are 5.586 for ¹H, −0.758 for ¹⁷O, 1.231 for ¹¹⁵In, 1.344 for ⁶⁹Ga and 0.350 for ⁶⁷Zn, from PySCF's table. An atom's spin is that within its own sphere, so the atoms' spins add up to less than one, and H's small sphere holds only about 37% of a neutral H atom's. The spread is the share of the atoms over which the spin lies, by the participation ratio of their spins' sizes. The pattern's standard deviation is that in field of all the ESR lines together, resolved splittings included, from the couplings of all the cell's In, Ga and H, taken as those isotopes, over all directions, at a g of 2 and in a much greater field. It isn't one line's width, and where one nucleus gives most of it, ESR may see separate lines. In, Ga and Zn count as bonded to O within 2.65, 2.35 and 2.5 Å, and to H within 2.45, 2.2 and 2.25, and H to O within 1.3.", "film's_making": "The film is modelled by 8 cubic, periodic and stoichiometric cells of 171 atoms, with no surface and no hydrogen of their own. A learned potential cooled each from a melt, at 10 K/ps from 1,900 to 700 K, at no pressure. r²SCAN relaxed the cells to zero pressure, though a cube keeps a shear stress of about 1 GPa, and aged them: it put a vacancy (neutral, and +2) or a proton at each O, or a hydride beside each metal atom, relaxed, undid that and relaxed again, and kept any form that was over 0.04 eV lower with no O–O or metal–metal bond. A wider search can still find lower ones. A sputtered or ALD film isn't made so, and its structure may differ.", "known_errors": "Such a form is almost never the stable one, and many sites have none. Of about 2,100, 99% lay over the mean of the two neighbouring charges in HSE06, and a neutral H atom by 1.7 to 3.2 eV. In eight small radicals in r²SCAN, each element's largest principal values were on average within 3% of those of PySCF with all electrons. In another, whose spin lies in a p orbital of O, r²SCAN's isotropic part there was 50% too large, and HSE06's 4%. At a Zn with spin in its d shell, the core's term that is left out can exceed the isotropic coupling. In six defects' cells in r²SCAN, four k-points moved the largest isotropic coupling by at most 3%, though in three the gap closed, so a larger cell, which wasn't tried, might not hold the electron so. LAK's and HSE06's values are at r²SCAN's structure, and would differ at their own. No second code has repeated a film.", "lab_check": "Against the largest principal values at ten nuclei, of interstitial Zn in ZnSe, H in CaF₂, muonium in MgO and the radicals ZnH, GaO and InO, HSE06's median miss was 5%, with eight within 30%, which passes our bars of 15% and three quarters. r²SCAN's was 5%, and LAK's 6%. But the only Ga and In among them, in GaO and InO, were 46 and 68% too small in HSE06, 30 and 44% in r²SCAN, and 10 and 12% in LAK. We found no measured coupling of a vacancy, or in a film.", "series": "Hyperfine couplings: oxygen vacancies in amorphous In–Ga–Zn oxide (In:Ga:Zn = 2:1:1)", "cell": {"name": "cell 6, site 99", "atoms_with_no_defect": "In36 Ga18 Zn18 O99", "side_Å": 13.0, "film's_density_g/cm³": 6.1}, "charge": "+1", "metals_about_the_vacant_site_in_the_perfect_film": "In2Ga", "atoms_within_4_Å_of_the_defect_or_described_below,_by_their_numbers_in_this_cell,_xyz_in_Å": "the vacant site: 0.00 0.00 0.00; In 33: 1.81 0.29 -0.37; Ga 36: -1.62 1.43 -0.16; In 8: -1.04 -1.46 -1.32; O 153: -2.36 0.19 -1.23; O 117: -0.15 -0.11 -2.93; O 144: -2.04 1.53 1.55; O 122: -0.70 2.84 -0.81; O 124: 0.79 -2.53 -1.66; O 163: 2.92 -1.56 -0.47; O 94: 2.24 2.51 -0.53; O 155: -1.29 -1.50 2.80; O 83: 3.33 0.40 1.10; O 95: 2.67 0.52 -2.35; O 105: -2.45 -2.76 -0.40; O 160: 1.87 -1.43 2.90; Zn 58: 0.88 3.69 0.26; In 21: 1.81 -1.23 -3.25; Ga 51: 2.21 -3.26 -0.27; Zn 56: -3.82 -0.17 -2.55", "about_this_form": ["A wider search in r²SCAN has since found a lower form at this site and charge."], "electrons": "one more than O²⁻, OH⁻, H⁻ and H₂ need", "spin's_spread": {"r²SCAN": 0.04, "LAK": 0.039, "HSE06": 0.033}, "atom_with_the_most_spin_in_its_sphere": {"r²SCAN": "In 33", "LAK": "In 33", "HSE06": "In 33"}, "nuclei,_which_are_any_H_and_the_atoms_with_the_most_spin_or_contact_density": [{"nucleus": "¹¹⁵In of atom 33", "neighbours": "O at 2.12, 2.16, 2.17 and 2.26 Å; nearest metal In at 3.16 Å", "from_the_defect_Å": 1.87, "in_the_perfect_film": "O at 2.05, 2.07, 2.14, 2.14 and 2.26 Å; nearest metal Ga at 3.17 Å", "moved_from_there_Å": 0.2, "spin_in_s,_p_and_d": {"r²SCAN": "0.117 0.100 0.000", "LAK": "0.124 0.106 -0.003", "HSE06": "0.135 0.099 0.002"}, "isotropic_coupling_MHz": {"r²SCAN": 3546, "LAK": 3539, "HSE06": 3753}, "principal_values_MHz": {"r²SCAN": [3445, 3449, 3742], "LAK": [3435, 3440, 3742], "HSE06": [3646, 3652, 3960]}}, {"nucleus": "¹⁷O of atom 94", "neighbours_(and_how_many_O_each_metal_has)": "Zn at 1.97 Å (4 O), In at 2.26 Å (5 O), In at 2.26 Å (4 O), In at 2.27 Å (6 O)", "from_the_defect_Å": 3.41, "in_the_perfect_film": "Zn at 1.96 Å (4 O), In at 2.25 Å (6 O), In at 2.26 Å (5 O), In at 2.32 Å (6 O)", "moved_from_there_Å": 0.13, "spin_in_s,_p_and_d": {"r²SCAN": "0.003 0.051 0.000", "LAK": "0.003 0.053 0.000", "HSE06": "0.003 0.049 0.000"}, "isotropic_coupling_MHz": {"r²SCAN": -26.3, "LAK": -28.1, "HSE06": -26.2}, "principal_values_MHz": {"r²SCAN": [-16.5, -16.6, -45.8], "LAK": [-18.5, -18.8, -47.0], "HSE06": [-16.6, -16.6, -45.5]}}, {"nucleus": "¹⁷O of atom 163", "neighbours_(and_how_many_O_each_metal_has)": "Ga at 1.86 Å (5 O), Ga at 1.93 Å (5 O), In at 2.16 Å (4 O)", "from_the_defect_Å": 3.34, "in_the_perfect_film": "Ga at 1.85 Å (4 O), Ga at 1.91 Å (5 O), In at 2.14 Å (5 O)", "moved_from_there_Å": 0.17, "spin_in_s,_p_and_d": {"r²SCAN": "0.003 0.047 0.000", "LAK": "0.003 0.048 0.000", "HSE06": "0.003 0.046 0.000"}, "isotropic_coupling_MHz": {"r²SCAN": -21.1, "LAK": -22.6, "HSE06": -21.7}, "principal_values_MHz": {"r²SCAN": [-11.8, -11.9, -39.7], "LAK": [-13.7, -13.9, -40.2], "HSE06": [-12.5, -12.7, -40.0]}}, {"nucleus": "¹¹⁵In of atom 8", "neighbours": "O at 2.12, 2.13, 2.15, 2.16 and 2.28 Å; nearest metal In at 3.08 Å", "from_the_defect_Å": 2.23, "in_the_perfect_film": "O at 2.14, 2.14, 2.16, 2.20, 2.21 and 2.34 Å; nearest metal Ga at 2.92 Å", "moved_from_there_Å": 0.09, "spin_in_s,_p_and_d": {"r²SCAN": "0.003 0.009 0.007", "LAK": "0.002 0.008 0.008", "HSE06": "0.004 0.009 0.007"}, "isotropic_coupling_MHz": {"r²SCAN": 90, "LAK": 36, "HSE06": 112}, "principal_values_MHz": {"r²SCAN": [73, 75, 121], "LAK": [19, 20, 68], "HSE06": [94, 95, 146]}}, {"nucleus": "⁶⁷Zn of atom 56", "neighbours": "O at 1.96, 1.97, 2.00 and 2.04 Å; nearest metal Zn at 2.71 Å", "from_the_defect_Å": 4.6, "in_the_perfect_film": "O at 1.92, 1.98, 1.99 and 2.06 Å; nearest metal Zn at 2.71 Å", "moved_from_there_Å": 0.03, "spin_in_s,_p_and_d": {"r²SCAN": "0.001 0.002 0.002", "LAK": "0.001 0.002 0.002", "HSE06": "0.001 0.002 0.001"}, "isotropic_coupling_MHz": {"r²SCAN": 5.2, "LAK": 4.8, "HSE06": 5.1}, "principal_values_MHz": {"r²SCAN": [4.5, 4.8, 6.2], "LAK": [4.1, 4.4, 5.9], "HSE06": [4.6, 4.7, 6.0]}}, {"nucleus": "¹¹⁵In of atom 21", "neighbours": "O at 2.14, 2.18, 2.19, 2.20, 2.27 and 2.29 Å; nearest metal Ga at 3.02 Å", "from_the_defect_Å": 3.91, "in_the_perfect_film": "O at 2.16, 2.19, 2.19, 2.20, 2.22 and 2.26 Å; nearest metal Ga at 3.02 Å", "moved_from_there_Å": 0.09, "spin_in_s,_p_and_d": {"r²SCAN": "-0.001 -0.001 0.000", "LAK": "-0.001 -0.001 0.000", "HSE06": "-0.001 -0.001 0.000"}, "isotropic_coupling_MHz": {"r²SCAN": -21.2, "LAK": -23.4, "HSE06": -17.5}, "principal_values_MHz": {"r²SCAN": [-20.9, -21.2, -21.4], "LAK": [-23.2, -23.4, -23.7], "HSE06": [-17.2, -17.5, -17.7]}}], "ESR_pattern's_standard_deviation_mT": {"whole": {"r²SCAN": 364.2, "LAK": 363.5, "HSE06": 385.5}, "without_the_nucleus_that_adds_most": {"r²SCAN": 9.9, "LAK": 5.3, "HSE06": 12.0}}, "run_times": ["r²SCAN single point with spin, and hyperfine couplings, in VASP (170 atoms): 2,952 s on 16 vCPUs (AMD EPYC).", "LAK single point with spin, and hyperfine couplings, in VASP (170 atoms): 1,561 s on 16 vCPUs (Intel Xeon).", "HSE06 single point with spin, and hyperfine couplings, in VASP (170 atoms): 3,518 s on 32 vCPUs (AMD EPYC)."]}